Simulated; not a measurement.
{"formula": "Ti3Co4In", "space_group": "P4/mmm", "property": "electric field gradients and quadrupole couplings", "method": {"name": "r²SCAN", "program": "dft", "known_error": "In our tests on 74 crystals, none a known magnet or with a U, 83 quadrupole couplings lay typically 10% from the measured ones, but small ones can be far off, and in four salts with nearly degenerate d orbitals Fe's Mössbauer splittings were mostly 1.6 to 3 times too large."}, "notes": ["The gradients are for atoms at rest. Vzz is the tensor's principal value of largest size. A coupling is the size of eQVzz/h, for the isotope's tabulated quadrupole moment Q (Stone, IAEA, INDC(NDS)-0833, 2021). A site's number counts its element's sites in the structure's order.", "Spin–orbit coupling is left out, which can move the gradients at and beside In. In our tests it moved some heavy elements' by next to nothing, and Bi's in Bi₂Se₃ by over half.", "The gradients are those of the magnetic state, whose order, uneven filling of the orbitals or slight distortion can give a site a gradient or an asymmetry that the structure's symmetry forbids. Where it makes a site's atoms differ, the largest is given. An NQR line leaves out the hyperfine field of that order, which would split it.", "The remaining notes are on the crystal's structure and ground state.", "r²SCAN puts the magnetic metals Cr, Fe and Co too low in energy beside many of their compounds, so one that has been made can seem unstable, most of all where that element is among its competing phases.", "r²SCAN can give a metal moments that are too large, or that the real one lacks, and can choose the wrong order."], "caution": "Some of these results are doubtful; see the notes after them.", "values": {"sites": {"Ti1": {"Vzz_1e21_V_per_m2": 0.45, "asymmetry": 0.0, "isotope": "49Ti", "quadrupole_coupling_size_MHz": 2.72, "highest_NQR_line_MHz": 0.582}, "Ti2": {"Vzz_1e21_V_per_m2": -1.86, "asymmetry": 0.0, "isotope": "49Ti", "quadrupole_coupling_size_MHz": 11.1, "highest_NQR_line_MHz": 2.38}, "Ti3": {"Vzz_1e21_V_per_m2": 2.95, "asymmetry": 0.0, "isotope": "49Ti", "quadrupole_coupling_size_MHz": 17.6, "highest_NQR_line_MHz": 3.77}, "Co": {"Vzz_1e21_V_per_m2": 1.76, "asymmetry": 0.61, "isotope": "59Co", "quadrupole_coupling_size_MHz": 17.9, "highest_NQR_line_MHz": 3.68}, "In": {"Vzz_1e21_V_per_m2": 1.23, "asymmetry": 0.0, "Vzz_axis": "along c", "isotope": "115In", "quadrupole_coupling_size_MHz": 23.0, "highest_NQR_line_MHz": 3.83}}}, "structure": {"cell": {"a": 4.245, "c": 6.069}, "sites": [["Ti", "1a", 0, 0, 0], ["Ti", "1b", 0, 0, 0.5], ["Ti", "1c", 0.5, 0.5, 0], ["Co", "4i", 0, 0.5, 0.2331], ["In", "1d", 0.5, 0.5, 0.5]], "relaxed_in": "r²SCAN", "starting_structure": "a calculated one from the Alexandria database"}, "ground_state": {"method": "r²SCAN", "program": "dft", "energy_above_hull_meV_per_atom": 17, "magnetic_order": "ferromagnetic"}, "notes_on_the_results": {"notes": ["By Löwdin's projections, In's p orbital along the axis of Vzz holds 0.96 electrons, and the two across it 1.01 each on average. These counts move charge from anions to cations, so they compare only between sites with like neighbours, and to about 0.03 electron. In our tests an imbalance of under 0.2 electron followed the gradient poorly.", "At Ti1, Ti2, Ti3 and Co, a coarser mesh of k-points may change the gradient by up to a quarter, or by 0.04 × 10²¹ V/m² where it is small.", "The remaining notes are on the crystal's structure and ground state.", "The crystal lies 17 meV per atom above another structure of this formula, one built by analogy with a form of Ti₃Co₄Ga, in space group R-3m."]}, "run_times": {"this_property": ["r²SCAN single point with electric field gradients, 2 runs (8 atoms, spin-polarised): 33 s (1,694 k-points) and 64 s (3,528 k-points) on 16 vCPUs (AMD EPYC).", "r²SCAN single point (8 atoms, 768 k-points, spin-polarised): 62 s on 4 vCPUs (AMD EPYC).", "Together these used 30 vCPU-minutes."]}}